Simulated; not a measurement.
{"series": "Ions by the loss of Br from SiCl2BrX, in the gas", "what_changes": "the ligand X", "about": "These values are gathered from the members' own records, and the series may have further members that aren't given here. A pair of members is compared in the methods that have both. The methods disagree on it if two put it in opposite orders, each by more than any stated margin, and it's otherwise too close to tell if one is within that margin. Signs are counted likewise. A percentage is null where the mean size is within the margin. Agreement between methods doesn't show that they're right.", "quantities": [{"quantity": "the threshold at 0 K of dissociative attachment, with the electron on what is lost, in eV", "methods_and_checks": ["A threshold is the least energy that an electron has to bring for the parts at rest, with no barrier or resonance calculated, and a negative one means that the step gives out energy. Single points in PySCF, in a triple-zeta basis with diffuse functions (quadruple zeta for CCSD(T)), on ωB97X-D3(BJ) structures, with a shared spin–orbit shift and, unless the value is vertical, zero-point energy. A member may never have been made. Each ion has the lowest form that any start reached. Other isomers weren't searched for, and may lie lower. Thresholds of attachment aren't checked against measurements."], "members": [{"member": "e⁻ + SiHCl2Br → SiHCl2 + Br⁻ (X = H)", "ωB97M-V": 0.73, "PBE0-D3(BJ)": 0.63, "r²SCAN-D4": 0.56, "B2GP-PLYP-D3(BJ)": 0.69, "CCSD(T)": 0.7}, {"member": "e⁻ + SiFCl2Br → SiFCl2 + Br⁻ (X = F)", "ωB97M-V": 0.8, "PBE0-D3(BJ)": 0.69, "r²SCAN-D4": 0.62, "B2GP-PLYP-D3(BJ)": 0.75, "CCSD(T)": 0.78}, {"member": "e⁻ + SiCl2BrI → SiCl2I + Br⁻ (X = I)", "ωB97M-V": 0.55, "PBE0-D3(BJ)": 0.45, "r²SCAN-D4": 0.36, "B2GP-PLYP-D3(BJ)": 0.51, "CCSD(T)": 0.52}], "agreement": {"margin": 0.05, "all methods": {"on_each_member's_sign": {"agree": 3, "disagree": 0}, "on_each_pair's_order": {"agree": 3, "disagree": 0}}, "PBE0-D3(BJ) against ωB97M-V": {"on_each_member's_sign": {"agree": 3, "disagree": 0}, "on_each_pair's_order": {"agree": 3, "disagree": 0}, "mean_difference": -0.103, "mean_absolute_difference_as_percent_of_the_mean_size": 14.9, "mean_absolute_difference_in_changes_between_members_as_percent_of_their_mean_size": 4.0}, "r²SCAN-D4 against ωB97M-V": {"on_each_member's_sign": {"agree": 3, "disagree": 0}, "on_each_pair's_order": {"agree": 3, "disagree": 0}, "mean_difference": -0.18, "mean_absolute_difference_as_percent_of_the_mean_size": 26.0, "mean_absolute_difference_in_changes_between_members_as_percent_of_their_mean_size": 8.0}, "B2GP-PLYP-D3(BJ) against ωB97M-V": {"on_each_member's_sign": {"agree": 3, "disagree": 0}, "on_each_pair's_order": {"agree": 3, "disagree": 0}, "mean_difference": -0.0433, "mean_absolute_difference_as_percent_of_the_mean_size": 6.3, "mean_absolute_difference_in_changes_between_members_as_percent_of_their_mean_size": 4.0}, "CCSD(T) against ωB97M-V": {"on_each_member's_sign": {"agree": 3, "disagree": 0}, "on_each_pair's_order": {"agree": 3, "disagree": 0}, "mean_difference": -0.0267, "mean_absolute_difference_as_percent_of_the_mean_size": 3.8, "mean_absolute_difference_in_changes_between_members_as_percent_of_their_mean_size": 4.0}}}, {"quantity": "the threshold at 0 K of dissociative ionisation, in eV", "methods_and_checks": ["A threshold is the least energy that an electron has to bring for the parts at rest, with no barrier or resonance calculated, and a negative one means that the step gives out energy. Single points in PySCF, in a triple-zeta basis with diffuse functions (quadruple zeta for CCSD(T)), on ωB97X-D3(BJ) structures, with a shared spin–orbit shift and, unless the value is vertical, zero-point energy. A member may never have been made. Each ion has the lowest form that any start reached. Other isomers weren't searched for, and may lie lower. The check that follows covers only the members that are marked as within it. On 16 measured thresholds of dissociative ionisation (of halomethanes, three hydrides and three carbonyls), ωB97M-V is off by a mean of 0.25 eV (2.1%), which passes the limit of 3% that was set beforehand, as do its trends."], "members": [{"member": "e⁻ + SiHCl2Br → SiHCl2⁺ + Br + 2 e⁻ (X = H)", "ωB97M-V": 11.64, "PBE0-D3(BJ)": 11.79, "r²SCAN-D4": 11.82, "B2GP-PLYP-D3(BJ)": 11.68, "CCSD(T)": 11.73}, {"member": "e⁻ + SiFCl2Br → SiFCl2⁺ + Br + 2 e⁻ (X = F)", "ωB97M-V": 12.08, "PBE0-D3(BJ)": 12.21, "r²SCAN-D4": 12.23, "B2GP-PLYP-D3(BJ)": 12.11, "CCSD(T)": 12.16}, {"member": "e⁻ + SiCl2BrI → SiCl2I⁺ + Br + 2 e⁻ (X = I)", "ωB97M-V": 11.32, "PBE0-D3(BJ)": 11.4, "r²SCAN-D4": 11.4, "B2GP-PLYP-D3(BJ)": 11.31, "CCSD(T)": 11.35}], "agreement": {"margin": 0.05, "all methods": {"on_each_member's_sign": {"agree": 3, "disagree": 0}, "on_each_pair's_order": {"agree": 3, "disagree": 0}}, "PBE0-D3(BJ) against ωB97M-V": {"on_each_member's_sign": {"agree": 3, "disagree": 0}, "on_each_pair's_order": {"agree": 3, "disagree": 0}, "mean_difference": 0.12, "mean_absolute_difference_as_percent_of_the_mean_size": 1.0, "mean_absolute_difference_in_changes_between_members_as_percent_of_their_mean_size": 9.2}, "r²SCAN-D4 against ωB97M-V": {"on_each_member's_sign": {"agree": 3, "disagree": 0}, "on_each_pair's_order": {"agree": 3, "disagree": 0}, "mean_difference": 0.137, "mean_absolute_difference_as_percent_of_the_mean_size": 1.2, "mean_absolute_difference_in_changes_between_members_as_percent_of_their_mean_size": 13.2}, "B2GP-PLYP-D3(BJ) against ωB97M-V": {"on_each_member's_sign": {"agree": 3, "disagree": 0}, "on_each_pair's_order": {"agree": 3, "disagree": 0}, "mean_difference": 0.02, "mean_absolute_difference_as_percent_of_the_mean_size": 0.2, "mean_absolute_difference_in_changes_between_members_as_percent_of_their_mean_size": 6.6}, "CCSD(T) against ωB97M-V": {"on_each_member's_sign": {"agree": 3, "disagree": 0}, "on_each_pair's_order": {"agree": 3, "disagree": 0}, "mean_difference": 0.0667, "mean_absolute_difference_as_percent_of_the_mean_size": 0.6, "mean_absolute_difference_in_changes_between_members_as_percent_of_their_mean_size": 7.9}}}, {"quantity": "the threshold at 0 K of dissociative attachment, with the electron on what remains, in eV", "methods_and_checks": ["A threshold is the least energy that an electron has to bring for the parts at rest, with no barrier or resonance calculated, and a negative one means that the step gives out energy. Single points in PySCF, in a triple-zeta basis with diffuse functions (quadruple zeta for CCSD(T)), on ωB97X-D3(BJ) structures, with a shared spin–orbit shift and, unless the value is vertical, zero-point energy. A member may never have been made. Each ion has the lowest form that any start reached. Other isomers weren't searched for, and may lie lower. Thresholds of attachment aren't checked against measurements."], "members": [{"member": "e⁻ + SiHCl2Br → SiHCl2⁻ + Br (X = H)", "ωB97M-V": 1.53, "PBE0-D3(BJ)": 1.67, "r²SCAN-D4": 1.75, "B2GP-PLYP-D3(BJ)": 1.67, "CCSD(T)": 1.62}, {"member": "e⁻ + SiFCl2Br → SiFCl2⁻ + Br (X = F)", "ωB97M-V": 1.11, "PBE0-D3(BJ)": 1.28, "r²SCAN-D4": 1.38, "B2GP-PLYP-D3(BJ)": 1.26, "CCSD(T)": 1.24}, {"member": "e⁻ + SiCl2BrI → SiCl2I⁻ + Br (X = I)", "ωB97M-V": 0.62, "PBE0-D3(BJ)": 0.78, "r²SCAN-D4": 0.84, "B2GP-PLYP-D3(BJ)": 0.76, "CCSD(T)": 0.72}], "agreement": {"margin": 0.05, "all methods": {"on_each_member's_sign": {"agree": 3, "disagree": 0}, "on_each_pair's_order": {"agree": 3, "disagree": 0}}, "PBE0-D3(BJ) against ωB97M-V": {"on_each_member's_sign": {"agree": 3, "disagree": 0}, "on_each_pair's_order": {"agree": 3, "disagree": 0}, "mean_difference": 0.157, "mean_absolute_difference_as_percent_of_the_mean_size": 14.4, "mean_absolute_difference_in_changes_between_members_as_percent_of_their_mean_size": 3.3}, "r²SCAN-D4 against ωB97M-V": {"on_each_member's_sign": {"agree": 3, "disagree": 0}, "on_each_pair's_order": {"agree": 3, "disagree": 0}, "mean_difference": 0.237, "mean_absolute_difference_as_percent_of_the_mean_size": 21.8, "mean_absolute_difference_in_changes_between_members_as_percent_of_their_mean_size": 5.5}, "B2GP-PLYP-D3(BJ) against ωB97M-V": {"on_each_member's_sign": {"agree": 3, "disagree": 0}, "on_each_pair's_order": {"agree": 3, "disagree": 0}, "mean_difference": 0.143, "mean_absolute_difference_as_percent_of_the_mean_size": 13.2, "mean_absolute_difference_in_changes_between_members_as_percent_of_their_mean_size": 1.1}, "CCSD(T) against ωB97M-V": {"on_each_member's_sign": {"agree": 3, "disagree": 0}, "on_each_pair's_order": {"agree": 3, "disagree": 0}, "mean_difference": 0.107, "mean_absolute_difference_as_percent_of_the_mean_size": 9.8, "mean_absolute_difference_in_changes_between_members_as_percent_of_their_mean_size": 4.4}}}]}